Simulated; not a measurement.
{"formula": "BaOs2O8", "space_group": "C2/m", "property": "Mössbauer parameters", "of": {"nucleus": "189Os"}, "method": {"name": "r²SCAN+rVV10", "program": "dft", "known_error": "These runs use the DFT code's usual PAW data, as the ground state did."}, "notes": ["The parameters are for atoms at rest. Velocities are for the γ ray of 36.2 keV. The coupling is eQVzz, for the ground level's tabulated quadrupole moment Q of +860 mb (Stone, IAEA, INDC(NDS)-0833, 2021).", "The hyperfine field rests on the calculated magnetic order, leaves out its orbital and dipolar parts, which can be as large, and isn't given as a value. It has hardly been tested at this nucleus, and may be several times off.", "The isomer shift is against a source of ¹⁸⁹Ir, from the density at the nucleus by a straight line that is fitted to the measured shifts of 5 sites. So few sites, none of them in an alloy, make the known error itself unsure, and three of them are complex ions, which we calculated in salts of our own choice. We haven't compared this nucleus's calculated couplings with measured ones.", "Spin–orbit coupling is left out, which can move the gradients at and beside Os. In our tests it moved some heavy elements' by next to nothing, and Bi's in Bi₂Se₃ by over half.", "The gradients are those of the magnetic state, whose order, uneven filling of the orbitals or slight distortion can give a site a gradient or an asymmetry that the structure's symmetry forbids.", "The gradient at Os depends on how its open d shell is filled, which spin–orbit coupling, left out here, can change. In our tests on four salts of Fe with nearly degenerate d orbitals, the splittings were mostly 1.6 to 3 times too large.", "The remaining notes are on the crystal's structure and ground state.", "r²SCAN+rVV10 can choose the wrong magnetic order, or give one to a crystal that really has none."], "caution": "The crystal's structure or ground state is in some doubt; see the notes after the results.", "values": {"sites": {"Os": {"isomer_shift_mm_per_s": -2.77, "quadrupole_coupling_mm_per_s": -7.7, "Vzz_1e21_V_per_m2": -10.8, "asymmetry": 0.79, "Vzz_axis": "along a", "contact_hyperfine_field_T": null}}}, "structure": {"cell": {"a": 13.538, "b": 5.701, "c": 4.635, "beta": 108.01}, "sites": [["Ba", "2a", 0, 0, 0], ["Os", "4i", 0.3479, 0, 0.4338], ["O", "4i", 0.2154, 0, 0.2447], ["O", "4i", 0.391, 0, 0.8296], ["O", "8j", 0.1044, 0.2335, 0.6477]], "relaxed_in": "r²SCAN+rVV10", "starting_structure": "a calculated one, made by putting other elements into a structure from the Materials Project or the Crystallography Open Database and relaxing it with the learned potential PET-OMat"}, "ground_state": {"method": "r²SCAN+rVV10", "program": "dft", "energy_above_hull_meV_per_atom": 56, "magnetic_order": "antiferromagnetic"}, "notes_on_the_results": {"notes": ["At Os the calculation gives a contact hyperfine field of size 17.8 T.", "By Löwdin's projections in the DFT code, Os's d orbitals hold 5.54 electrons, and dxy + dx²−y² − (dxz + dyz)/2 − dz² is −0.27, with z along the axis of Vzz. These counts move charge from anions to cations, so they compare only between sites with like neighbours, and to about 0.03 electron. A positive imbalance makes Vzz more positive, but uneven p orbitals, which aren't counted, often outweigh it.", "The remaining notes are on the crystal's structure and ground state.", "The crystal's relaxation began in space group P-3m1 with 11 atoms in the primitive cell, and didn't keep that symmetry.", "In r²SCAN+rVV10, a gap as narrow as this crystal's is often half the real one, or less."]}, "run_times": {"this_property": ["r²SCAN+rVV10 single point with electric field gradients (22 atoms, 108 k-points, spin-polarised): 1.9 min on 4 vCPUs (Intel Xeon).", "r²SCAN+rVV10 single point (22 atoms, 108 k-points, spin-polarised): 30 s on 16 vCPUs (Intel Xeon).", "Together these used 16 vCPU-minutes."]}}